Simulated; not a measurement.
{"formula": "Ni2Pt2Cu", "space_group": "Immm", "property": "magnetocrystalline anisotropy and orbital moments", "method": {"name": "r²SCAN with spin–orbit coupling, in the projected form, by second variation, summed by tetrahedra", "program": "dft", "known_error": "On 20 ferromagnetic metals in our tests, given their measured structures and orders, it had the measured easy direction for 16 and the anisotropy constant within a factor of two for 10, but another order can reverse its sign. r²SCAN has no unique form for spins that can tilt. On 60 random magnets with small cells, in the DFT code but with smearing, older PAW data and coarser k-meshes, the spin–orbit part in its multicollinear form, which we trust less, differed from the projected form's by a median of 21%, and had the other sign for 6. In the projected form, second variation came within 10% of self-consistent runs for 56 of the 58 of those that had both."}, "notes": ["The anisotropy field is 2K/M, the magnetic hardness is √(K/μ₀M²), and the bound on the energy product is for a coercivity as large as that field.", "The anisotropy is for 0 K, and includes the dipolar energy. We haven't tested the orbital moments against measurements.", "The remaining notes are on the crystal's structure and ground state.", "r²SCAN can give a metal moments that are too large, or that the real one lacks, and can choose the wrong order."], "caution": "Some of these results are doubtful; see the notes after them.", "structure": {"cell": {"a": 2.717, "b": 3.535, "c": 13.323}, "sites": [["Ni", "4i", 0, 0, 0.2044], ["Pt", "4i", 0, 0, 0.3953], ["Cu", "2a", 0, 0, 0]], "relaxed_in": "r²SCAN", "starting_structure": "a calculated one from the Alexandria database"}, "values": {"anisotropy_constant_MJ_per_m3": 0.74, "anisotropy_energy_meV_per_magnetic_atom": 0.15, "easy_axis": "a", "hard_axis": "b", "direction_is_clear_of_the_k_point_error": true, "anisotropy_field_T": 4.6, "magnetic_hardness_parameter": 2.41, "bound_on_the_energy_product_kJ_per_m3": 32, "spin_magnetisation_T": 0.4, "orbital_moments_μB": {"spins along a": {"Ni": 0.011, "Pt": 0.1, "Cu": -0.014}, "spins along c": {"Ni": 0.041, "Pt": 0.082, "Cu": -0.008}}}, "ground_state": {"method": "r²SCAN", "program": "dft", "energy_above_hull_meV_per_atom": 30, "magnetic_order": "ferromagnetic"}, "notes_on_the_results": {"notes": ["Spin–orbit coupling is added to the collinear state by second variation. In r²SCAN the spin moments within atomic spheres are Ni 0.90, Pt 0.27, Cu 0.03 μB.", "The easiest direction is a. Spins along c cost 0.147 meV per magnetic atom more, and along b, the hardest, 0.884. The barrier between the first two is K = 0.74 MJ/m³, to within about 0.17 from the k-points and how they are summed.", "In meV per magnetic atom, the energy along c less that along a is made of +0.192 from spin–orbit coupling in second variation with smearing, −0.051 from removing the smearing and +0.006 from the dipolar fields between the atoms (without a sample's shape). Half the change in each element's spin–orbit energy is Ni −0.224, Pt +0.390, Cu −0.108. That splits what two elements cause together equally between them, and would add up to the first part if second order were exact. Here the shares add up to +0.057, which is far from it, so they are at best a rough guide to which element causes the anisotropy.", "Orbital moments are means over a site's atoms, projected on orthogonalised (Löwdin) atomic orbitals, in second variation, and positive where parallel to the atom's spin.", "The elements' parts nearly cancel, so second variation may be far off a self-consistent result.", "The dipolar part is summed over the spin density of the run without spin–orbit coupling. It leaves out each atom's field on itself, taking an atom to be all the points that lie nearest to it.", "In its projected form, r²SCAN sees the spin density only along the direction that is being tested, so a tilt of the spins away from that direction has no exchange field.", "The finest k-mesh has 18,225 points. The directions' energies are summed on it by tetrahedra, which have no smearing but converge more slowly with the k-mesh. The density, the spin and orbital moments and the elements' shares have a Gaussian smearing of 0.1 eV. The PAW data and the cutoff, of 627 eV, are the defaults of the DFT code."]}, "run_times": {"this_property": ["r²SCAN single point (5 atoms, 675 k-points, spin-polarised): 34 s on 4 vCPUs (Intel Xeon).", "NumPy and SciPy, dipolar sum over the spin density: 3 s on 4 vCPUs (Intel Xeon).", "r²SCAN single point with force-theorem magnetic anisotropy, continued from the converged state, 2 runs (5 atoms, 675 k-points, spin-polarised): 3.8 min (5,400-point k-mesh for the non-self-consistent bands) and 7.9 min (18,225-point k-mesh for the non-self-consistent bands) on 4 vCPUs (Intel Xeon).", "Together these used 49 vCPU-minutes."]}}